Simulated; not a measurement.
{"material": "amorphous MgSiO₃ on GaAs", "family": "amorphous insulators on silicon, germanium and other cubic channels", "design": {"channel": "GaAs", "host": "Si", "guest": "Mg", "share": 0.5, "nitrogen": 0}, "what": "one periodic stack of amorphous MgSiO₃ and GaAs(001), with two interfaces", "formula": "Ga48Mg31As40O105Si31", "method": "A stack is periodic, with two abrupt interfaces on GaAs(001), and has no native oxide, interlayer, hydrogen or fixed charge. Both of the channel's faces end in Ga. The insulator has just enough extra anions to take the electrons of the faces' cut bonds. The insulator was melted and quenched between the faces by the learned potential PET-MAD, with every mass set to 25 u, under restraints that keep the channel whole, its back bonds free of anions, the anions apart and the film unpolarised. Then r²SCAN relaxed it for up to about eight steps at one k-point, with the channel's inner planes held, and lined up the two sides by the potentials at their atoms. The insulator's edges are medians over 6 cells of the glass alone, which PET-MAD quenched and r²SCAN relaxed. They are from PBE0 with 1/ε∞ of exact exchange, in one snapshot of PET-MAD's zero-point and 300 K vibrations. The channel's edges are HSE06's at r²SCAN's lattice, with the valence edge raised as spin–orbit coupling raises r²SCAN's. The code is our DFT code, but for the channel's lattice and spin–orbit shift and the glass's ε∞, which are VASP's.", "check_against_measurements": {"summary": "This method failed its check, against internal photoemission from one group on 12 channels and photoemission from seven groups on silicon. Between channels, a change in the insulator's conduction edge over the channel's valence edge was 0.68 eV off (root mean square), where 0.5 was allowed and predicting no change gives 0.70. A change of insulator was 0.69 eV off for electrons, against 0.64, and 0.87 for holes, against 0.92. Without silica, both were about twice as far off as predicting no change. Against internal photoemission, the conduction edges of insulators other than silica lay 0.5 eV too low on silicon, on average, and 0.5 eV too high on germanium. Barriers for holes were 0.7 eV too high on average, and Al₂O₃'s and HfO₂'s on silicon 0.9 to 2.3 eV too high. Nine of the alloy channels weren't compared, SiGe among them. The channel's gap, which the barrier for electrons subtracts, is unchecked, as are the density, the permittivity and the bonds.", "properties": {}}, "caveats": ["The potential feels no long-range field, and it sets where the ions near the interface end up, and so the interface's dipole. Melting eight pairs again in r²SCAN moved their mean barriers by up to 0.7 eV, and the standard errors leave that out.", "A stack has a gap if r²SCAN gives it over 0.3 eV at its one k-point. The others are averaged in, and the mean is unsound if they are the majority.", "By our own rule, a cell is partly crystallised if its cations' strongest Bragg peak is over half a perfect crystal's. Glassy ones have 0.15 to 0.4 of it, and some lie between.", "The hybrid's gaps of these glasses can miss those of real films by about 2 eV either way. Silica's is 9.9 eV against a measured 8.9 (Afanas'ev and Stesmans, 2000)."], "this_stack": {"electron_barrier_ev": 2.279, "hole_barrier_ev": 4.35, "r2scan_gap_at_one_k_point_ev": 1.683}, "mean_of_all_stacks": {"electron_barrier_ev": 2.687, "hole_barrier_ev": 3.942, "percent_with_a_gap": 100.0}, "partly_crystallised": false, "strongest_bragg_peak_of_the_cations": 0.201, "mean_atom_of_the_channel_faces": {"bonds_to_insulator_anions": 1.938, "bonds_to_insulator_cations": 0.188, "bonds_along_the_face": 0.0, "share_with_under_four_bonds": 0.188}, "largest_force_left_ev_angstrom": 0.06, "quench_ps": 13.8, "structure_from_learned_potential": {"lattice_angstrom": [[11.336, 0.0, 0.0], [0.0, 11.336, 0.0], [0.0, 0.0, 33.555]], "sites_fractional": [["Ga", 0.0447, 0.0229, 0.4267], ["Ga", 0.2515, 0.2371, 0.4177], ["Ga", 0.0261, 0.5252, 0.4301], ["Ga", 0.3065, 0.7759, 0.4232], ["Ga", 0.5027, 0.0077, 0.4231], ["Ga", 0.7067, 0.2326, 0.4295], ["Ga", 0.4532, 0.4572, 0.4147], ["Ga", 0.7254, 0.7339, 0.4187], ["As", 0.1213, 0.3808, 0.3842], ["As", 0.3786, 0.1203, 0.3755], ["As", 0.1375, 0.8716, 0.3836], ["As", 0.3828, 0.6276, 0.3759], ["As", 0.6187, 0.365, 0.3793], ["As", 0.8765, 0.1285, 0.3898], ["As", 0.626, 0.8811, 0.3804], ["As", 0.8796, 0.6232, 0.3854], ["Ga", 0.9924, 0.2512, 0.3415], ["Ga", 0.2488, 0.9956, 0.3375], ["Ga", 0.0053, 0.7546, 0.34], ["Ga", 0.2481, 0.5031, 0.3379], ["Ga", 0.4992, 0.2477, 0.3356], ["Ga", 0.7602, 0.0066, 0.3405], ["Ga", 0.5053, 0.7523, 0.3357], ["Ga", 0.7475, 0.4946, 0.3395], ["As", 0.125, 0.125, 0.2956], ["As", 0.375, 0.375, 0.2956], ["As", 0.125, 0.625, 0.2956], ["As", 0.375, 0.875, 0.2956], ["As", 0.625, 0.125, 0.2956], ["As", 0.875, 0.375, 0.2956], ["As", 0.625, 0.625, 0.2956], ["As", 0.875, 0.875, 0.2956], ["Ga", 0.0, 0.0, 0.2534], ["Ga", 0.25, 0.25, 0.2534], ["Ga", 0.0, 0.5, 0.2534], ["Ga", 0.25, 0.75, 0.2534], ["Ga", 0.5, 0.0, 0.2534], ["Ga", 0.75, 0.25, 0.2534], ["Ga", 0.5, 0.5, 0.2534], ["Ga", 0.75, 0.75, 0.2534], ["As", 0.125, 0.375, 0.2112], ["As", 0.375, 0.125, 0.2112], ["As", 0.125, 0.875, 0.2112], ["As", 0.375, 0.625, 0.2112], ["As", 0.625, 0.375, 0.2112], ["As", 0.875, 0.125, 0.2112], ["As", 0.625, 0.875, 0.2112], ["As", 0.875, 0.625, 0.2112], ["Ga", 0.0, 0.25, 0.1689], ["Ga", 0.25, 0.0, 0.1689], ["Ga", 0.0, 0.75, 0.1689], ["Ga", 0.25, 0.5, 0.1689], ["Ga", 0.5, 0.25, 0.1689], ["Ga", 0.75, 0.0, 0.1689], ["Ga", 0.5, 0.75, 0.1689], ["Ga", 0.75, 0.5, 0.1689], ["As", 0.125, 0.125, 0.1267], ["As", 0.375, 0.375, 0.1267], ["As", 0.125, 0.625, 0.1267], ["As", 0.375, 0.875, 0.1267], ["As", 0.625, 0.125, 0.1267], ["As", 0.875, 0.375, 0.1267], ["As", 0.625, 0.625, 0.1267], ["As", 0.875, 0.875, 0.1267], ["Ga", 0.9954, 0.0056, 0.0857], ["Ga", 0.2477, 0.2597, 0.0842], ["Ga", 0.9976, 0.5016, 0.0846], ["Ga", 0.2552, 0.7516, 0.0849], ["Ga", 0.5013, 0.9965, 0.0845], ["Ga", 0.7547, 0.25, 0.0827], ["Ga", 0.4905, 0.5069, 0.0831], ["Ga", 0.742, 0.7616, 0.0844], ["As", 0.1222, 0.3856, 0.0403], ["As", 0.3852, 0.1381, 0.0453], ["As", 0.1427, 0.9002, 0.0475], ["As", 0.3761, 0.6405, 0.0381], ["As", 0.6257, 0.3827, 0.0423], ["As", 0.88, 0.1231, 0.0389], ["As", 0.6141, 0.8728, 0.0391], ["As", 0.8803, 0.6431, 0.0434], ["Ga", 0.0218, 0.2396, 0.998], ["Ga", 0.2504, 0.0424, 0.0016], ["Ga", 0.0164, 0.7804, 0.0095], ["Ga", 0.2151, 0.5469, 0.0003], ["Ga", 0.5242, 0.2355, 0.0008], ["Ga", 0.724, 0.0171, 0.9999], ["Ga", 0.5177, 0.7328, 0.9828], ["Ga", 0.7197, 0.5469, 0.0095], ["Si", 0.7057, 0.3753, 0.5108], ["O", 0.4195, 0.4479, 0.7791], ["Mg", 0.9666, 0.9783, 0.6587], ["O", 0.9373, 0.5862, 0.6595], ["Si", 0.5297, 0.5222, 0.7999], ["O", 0.6545, 0.8343, 0.5678], ["O", 0.7006, 0.2652, 0.6006], ["Si", 0.083, 0.6423, 0.5214], ["Si", 0.4772, 0.3557, 0.9198], ["O", 0.3665, 0.6938, 0.6586], ["O", 0.0703, 0.5531, 0.5586], ["O", 0.3624, 0.3284, 0.8909], ["Mg", 0.351, 0.0171, 0.8532], ["Mg", 0.1983, 0.4213, 0.8697], ["O", 0.2088, 0.1052, 0.8839], ["O", 0.5789, 0.8871, 0.7153], ["O", 0.2984, 0.6433, 0.4554], ["Mg", 0.8258, 0.5605, 0.7705], ["Mg", 0.1759, 0.198, 0.6262], ["Si", 0.6382, 0.6073, 0.6601], ["Si", 0.8676, 0.6937, 0.6794], ["O", 0.6828, 0.8115, 0.8885], ["O", 0.4659, 0.0928, 0.6955], ["Si", 0.1763, 0.9162, 0.797], ["Mg", 0.87, 0.1152, 0.8416], ["Mg", 0.9177, 0.4242, 0.6808], ["O", 0.5964, 0.1226, 0.4491], ["O", 0.7374, 0.7108, 0.6511], ["Mg", 0.6568, 0.7595, 0.7407], ["O", 0.4661, 0.6642, 0.5099], ["O", 0.2237, 0.0493, 0.8121], ["Mg", 0.6701, 0.4083, 0.7244], ["Mg", 0.3686, 0.8546, 0.9247], ["O", 0.8038, 0.6739, 0.7233], ["Mg", 0.5524, 0.7944, 0.8465], ["O", 0.7554, 0.9606, 0.9484], ["Si", 0.1266, 0.3572, 0.7343], ["O", 0.646, 0.1498, 0.9792], ["Mg", 0.6098, 0.3908, 0.6238], ["Si", 0.5884, 0.0117, 0.6944], ["O", 0.5258, 0.2596, 0.6442], ["Mg", 0.7016, 0.3559, 0.8576], ["O", 0.3686, 0.7014, 0.7393], ["O", 0.3298, 0.5209, 0.6099], ["O", 0.9125, 0.1785, 0.5824], ["O", 0.6145, 0.0381, 0.8958], ["O", 0.4755, 0.4992, 0.9216], ["O", 0.0983, 0.3212, 0.904], ["Si", 0.8096, 0.0604, 0.7419], ["O", 0.4592, 0.6548, 0.8095], ["Si", 0.4067, 0.6395, 0.6141], ["O", 0.6087, 0.3123, 0.9076], ["Si", 0.6002, 0.0905, 0.8495], ["Mg", 0.4608, 0.8507, 0.5437], ["Si", 0.3391, 0.7099, 0.7861], ["O", 0.676, 0.7751, 0.8013], ["Mg", 0.9158, 0.2969, 0.7756], ["Si", 0.0762, 0.7584, 0.9362], ["O", 0.3876, 0.6934, 0.9459], ["O", 0.6469, 0.6854, 0.4611], ["Mg", 0.5948, 0.1333, 0.6098], ["O", 0.2223, 0.6841, 0.5242], ["Si", 0.4399, 0.225, 0.6794], ["O", 0.8134, 0.3608, 0.5435], ["Si", 0.1622, 0.1618, 0.8397], ["O", 0.0258, 0.1711, 0.8313], ["O", 0.8547, 0.4116, 0.8184], ["Mg", 0.964, 0.8308, 0.7439], ["O", 0.0015, 0.7588, 0.5245], ["O", 0.8382, 0.6237, 0.842], ["Si", 0.578, 0.5919, 0.4883], ["Mg", 0.011, 0.4921, 0.6081], ["O", 0.5473, 0.5812, 0.6234], ["O", 0.7029, 0.1864, 0.8457], ["O", 0.8066, 0.8682, 0.5039], ["Mg", 0.0825, 0.0865, 0.7192], ["O", 0.686, 0.4765, 0.67], ["O", 0.8719, 0.2105, 0.8986], ["O", 0.5775, 0.9443, 0.5061], ["O", 0.8338, 0.1451, 0.7792], ["O", 0.9012, 0.4416, 0.8929], ["O", 0.2344, 0.2832, 0.8304], ["O", 0.1888, 0.8177, 0.9135], ["O", 0.687, 0.093, 0.7192], ["Si", 0.6946, 0.9151, 0.5308], ["Mg", 0.2447, 0.4233, 0.6535], ["O", 0.3767, 0.1678, 0.5063], ["Si", 0.6473, 0.911, 0.921], ["Si", 0.358, 0.1, 0.5517], ["O", 0.7598, 0.3371, 0.4675], ["O", 0.5573, 0.6476, 0.6992], ["Mg", 0.2242, 0.456, 0.5675], ["O", 0.9988, 0.7072, 0.9001], ["Mg", 0.4097, 0.3034, 0.8352], ["Si", 0.957, 0.3184, 0.914], ["O", 0.861, 0.9647, 0.6131], ["O", 0.3661, 0.5033, 0.7021], ["O", 0.3248, 0.9674, 0.5348], ["Mg", 0.2856, 0.0259, 0.4813], ["O", 0.1013, 0.4152, 0.6918], ["O", 0.4108, 0.7419, 0.584], ["Si", 0.8318, 0.2979, 0.587], ["O", 0.1411, 0.1477, 0.972], ["O", 0.309, 0.8466, 0.7929], ["Si", 0.3494, 0.5694, 0.9249], ["O", 0.5861, 0.2993, 0.5178], ["O", 0.2237, 0.6297, 0.7974], ["O", 0.6696, 0.5179, 0.5161], ["O", 0.8393, 0.4063, 0.7343], ["O", 0.1063, 0.6701, 0.9754], ["Mg", 0.8522, 0.7709, 0.8725], ["O", 0.4919, 0.3176, 0.7184], ["O", 0.5369, 0.8681, 0.9485], ["O", 0.1106, 0.842, 0.8303], ["O", 0.6422, 0.6352, 0.9755], ["O", 0.887, 0.3825, 0.621], ["Mg", 0.4212, 0.3429, 0.495], ["O", 0.6368, 0.533, 0.7684], ["O", 0.9383, 0.3266, 0.9618], ["O", 0.3773, 0.9132, 0.4451], ["O", 0.2686, 0.1668, 0.5797], ["O", 0.5562, 0.4352, 0.8364], ["O", 0.4294, 0.2837, 0.9592], ["Si", 0.9499, 0.8842, 0.5092], ["Si", 0.3281, 0.6124, 0.5015], ["Si", 0.412, 0.6421, 0.6993], ["O", 0.4945, 0.0926, 0.567], ["O", 0.842, 0.9271, 0.8396], ["O", 0.9933, 0.6633, 0.7719], ["O", 0.9391, 0.8152, 0.6836], ["Mg", 0.2443, 0.2369, 0.9277], ["Mg", 0.5603, 0.1247, 0.5104], ["O", 0.0134, 0.8678, 0.9602], ["Si", 0.8753, 0.0438, 0.5731], ["O", 0.2726, 0.5821, 0.8835], ["O", 0.0516, 0.5737, 0.4793], ["Si", 0.912, 0.507, 0.8499], ["O", 0.0575, 0.536, 0.8385], ["O", 0.42, 0.8744, 0.87], ["O", 0.745, 0.0434, 0.5504], ["O", 0.0119, 0.9263, 0.4688], ["O", 0.3085, 0.2641, 0.6688], ["O", 0.3579, 0.3425, 0.4389], ["Si", 0.0891, 0.578, 0.7909], ["O", 0.3207, 0.4763, 0.5177], ["O", 0.0891, 0.4518, 0.7693], ["O", 0.2649, 0.4875, 0.9532], ["O", 0.6236, 0.982, 0.8182], ["O", 0.2987, 0.986, 0.9546], ["Si", 0.3842, 0.3984, 0.7355], ["O", 0.9705, 0.9839, 0.5435], ["O", 0.1048, 0.9338, 0.7556], ["O", 0.5114, 0.4876, 0.4644], ["O", 0.0541, 0.2405, 0.7439], ["Si", 0.7406, 0.9015, 0.8071], ["Mg", 0.7109, 0.1731, 0.9242], ["Mg", 0.7106, 0.8741, 0.6203], ["O", 0.9157, 0.0394, 0.7117], ["O", 0.1715, 0.1164, 0.4459], ["Mg", 0.1461, 0.9938, 0.9277], ["O", 0.2655, 0.3293, 0.7432], ["O", 0.4696, 0.1407, 0.8414], ["O", 0.0997, 0.0839, 0.6616], ["Mg", 0.158, 0.7139, 0.8651], ["O", 0.6273, 0.0022, 0.6477], ["O", 0.799, 0.9218, 0.7621], ["O", 0.1416, 0.3748, 0.6109]]}, "structure_after_r2scan": {"lattice_angstrom": [[11.336, 0.0, 0.0], [0.0, 11.336, 0.0], [0.0, 0.0, 33.555]], "sites_fractional": [["Ga", 0.0398, 0.0157, 0.4234], ["Ga", 0.2515, 0.2237, 0.414], ["Ga", 0.0237, 0.5082, 0.4258], ["Ga", 0.2994, 0.7629, 0.4213], ["Ga", 0.5213, 0.9748, 0.4355], ["Ga", 0.7039, 0.2286, 0.4302], ["Ga", 0.4494, 0.4455, 0.4138], ["Ga", 0.729, 0.7266, 0.4222], ["As", 0.1236, 0.3708, 0.3811], ["As", 0.3901, 0.1033, 0.3787], ["As", 0.1371, 0.8669, 0.3816], ["As", 0.3846, 0.6196, 0.3757], ["As", 0.618, 0.3594, 0.3793], ["As", 0.8745, 0.1268, 0.3894], ["As", 0.6306, 0.873, 0.3826], ["As", 0.8788, 0.6181, 0.3853], ["Ga", 0.9907, 0.2471, 0.3401], ["Ga", 0.252, 0.9971, 0.3379], ["Ga", 0.0029, 0.752, 0.3396], ["Ga", 0.2473, 0.5004, 0.3371], ["Ga", 0.4935, 0.2406, 0.3366], ["Ga", 0.7575, 0.0047, 0.3409], ["Ga", 0.5052, 0.7511, 0.3367], ["Ga", 0.7451, 0.4927, 0.3396], ["As", 0.125, 0.125, 0.2956], ["As", 0.375, 0.375, 0.2956], ["As", 0.125, 0.625, 0.2956], ["As", 0.375, 0.875, 0.2956], ["As", 0.625, 0.125, 0.2956], ["As", 0.875, 0.375, 0.2956], ["As", 0.625, 0.625, 0.2956], ["As", 0.875, 0.875, 0.2956], ["Ga", 0.0, 0.0, 0.2534], ["Ga", 0.25, 0.25, 0.2534], ["Ga", 0.0, 0.5, 0.2534], ["Ga", 0.25, 0.75, 0.2534], ["Ga", 0.5, 0.0, 0.2534], ["Ga", 0.75, 0.25, 0.2534], ["Ga", 0.5, 0.5, 0.2534], ["Ga", 0.75, 0.75, 0.2534], ["As", 0.125, 0.375, 0.2112], ["As", 0.375, 0.125, 0.2112], ["As", 0.125, 0.875, 0.2112], ["As", 0.375, 0.625, 0.2112], ["As", 0.625, 0.375, 0.2112], ["As", 0.875, 0.125, 0.2112], ["As", 0.625, 0.875, 0.2112], ["As", 0.875, 0.625, 0.2112], ["Ga", 0.0, 0.25, 0.1689], ["Ga", 0.25, 0.0, 0.1689], ["Ga", 0.0, 0.75, 0.1689], ["Ga", 0.25, 0.5, 0.1689], ["Ga", 0.5, 0.25, 0.1689], ["Ga", 0.75, 0.0, 0.1689], ["Ga", 0.5, 0.75, 0.1689], ["Ga", 0.75, 0.5, 0.1689], ["As", 0.125, 0.125, 0.1267], ["As", 0.375, 0.375, 0.1267], ["As", 0.125, 0.625, 0.1267], ["As", 0.375, 0.875, 0.1267], ["As", 0.625, 0.125, 0.1267], ["As", 0.875, 0.375, 0.1267], ["As", 0.625, 0.625, 0.1267], ["As", 0.875, 0.875, 0.1267], ["Ga", 0.9962, 0.0035, 0.0851], ["Ga", 0.2479, 0.2568, 0.0832], ["Ga", 0.9971, 0.5, 0.0839], ["Ga", 0.2555, 0.7506, 0.0839], ["Ga", 0.5008, 0.9952, 0.0838], ["Ga", 0.7577, 0.2455, 0.0836], ["Ga", 0.4924, 0.5043, 0.0829], ["Ga", 0.7401, 0.7616, 0.0842], ["As", 0.1141, 0.3756, 0.0388], ["As", 0.3803, 0.1316, 0.043], ["As", 0.1409, 0.8955, 0.0455], ["As", 0.3683, 0.6292, 0.0359], ["As", 0.6303, 0.3776, 0.0442], ["As", 0.8713, 0.1121, 0.0382], ["As", 0.6046, 0.8619, 0.0389], ["As", 0.8739, 0.6384, 0.0426], ["Ga", 0.008, 0.2282, 0.9969], ["Ga", 0.2438, 0.0355, 0.9981], ["Ga", 0.0113, 0.7722, 0.0096], ["Ga", 0.2062, 0.531, 0.9978], ["Ga", 0.5282, 0.234, 0.003], ["Ga", 0.7117, 0.004, 0.9987], ["Ga", 0.4968, 0.7063, 0.9787], ["Ga", 0.7145, 0.5402, 0.008], ["Si", 0.6916, 0.3692, 0.5128], ["O", 0.3883, 0.4395, 0.7683], ["Mg", 0.9287, 0.9521, 0.6524], ["O", 0.9028, 0.557, 0.6544], ["Si", 0.4961, 0.4959, 0.7941], ["O", 0.6319, 0.8164, 0.5546], ["O", 0.6839, 0.2225, 0.6], ["Si", 0.0646, 0.6159, 0.5176], ["Si", 0.4629, 0.3394, 0.9198], ["O", 0.3389, 0.676, 0.6552], ["O", 0.0436, 0.5313, 0.5554], ["O", 0.3489, 0.2815, 0.8962], ["Mg", 0.3208, 0.9857, 0.8484], ["Mg", 0.1564, 0.404, 0.8645], ["O", 0.1715, 0.0757, 0.8799], ["O", 0.5415, 0.8535, 0.7146], ["O", 0.2827, 0.6297, 0.4537], ["Mg", 0.7965, 0.5293, 0.7651], ["Mg", 0.1541, 0.1662, 0.6212], ["Si", 0.6043, 0.5761, 0.6558], ["Si", 0.8323, 0.6647, 0.674], ["O", 0.6591, 0.7895, 0.8878], ["O", 0.4367, 0.0631, 0.6907], ["Si", 0.1439, 0.89, 0.7927], ["Mg", 0.8435, 0.0889, 0.8381], ["Mg", 0.8932, 0.3958, 0.6783], ["O", 0.6001, 0.1179, 0.4513], ["O", 0.7024, 0.6804, 0.6455], ["Mg", 0.6228, 0.7248, 0.7389], ["O", 0.4481, 0.6494, 0.5083], ["O", 0.1915, 0.024, 0.8078], ["Mg", 0.6404, 0.3821, 0.7198], ["Mg", 0.3479, 0.8358, 0.9223], ["O", 0.7699, 0.6437, 0.7178], ["Mg", 0.5298, 0.7685, 0.8449], ["O", 0.7338, 0.9416, 0.947], ["Si", 0.0981, 0.3306, 0.7301], ["O", 0.6371, 0.1381, 0.9783], ["Mg", 0.5862, 0.3546, 0.6181], ["Si", 0.555, 0.9748, 0.6917], ["O", 0.4956, 0.2282, 0.6388], ["Mg", 0.667, 0.33, 0.851], ["O", 0.3337, 0.6704, 0.7352], ["O", 0.2927, 0.509, 0.6056], ["O", 0.8915, 0.1504, 0.5737], ["O", 0.5911, 0.0147, 0.8942], ["O", 0.4485, 0.4804, 0.9097], ["O", 0.0709, 0.2974, 0.8999], ["Si", 0.7787, 0.0299, 0.7379], ["O", 0.429, 0.629, 0.8054], ["Si", 0.377, 0.6219, 0.6106], ["O", 0.5902, 0.2935, 0.9034], ["Si", 0.5747, 0.0612, 0.8473], ["Mg", 0.4427, 0.8246, 0.5385], ["Si", 0.3073, 0.6815, 0.7821], ["O", 0.6511, 0.7457, 0.7989], ["Mg", 0.8881, 0.2675, 0.7722], ["Si", 0.0581, 0.7397, 0.9354], ["O", 0.3676, 0.6707, 0.9406], ["O", 0.6301, 0.6733, 0.4594], ["Mg", 0.5706, 0.0972, 0.61], ["O", 0.2028, 0.6594, 0.5231], ["Si", 0.411, 0.1956, 0.6749], ["O", 0.7912, 0.3523, 0.5482], ["Si", 0.1316, 0.1367, 0.836], ["O", 0.9965, 0.1546, 0.8254], ["O", 0.8201, 0.3892, 0.8146], ["Mg", 0.9319, 0.8017, 0.7386], ["O", 0.9806, 0.7311, 0.515], ["O", 0.8086, 0.5996, 0.8434], ["Si", 0.5646, 0.5801, 0.4877], ["Mg", 0.9834, 0.4589, 0.6037], ["O", 0.5127, 0.5534, 0.6193], ["O", 0.6761, 0.1587, 0.8422], ["O", 0.7921, 0.8447, 0.4912], ["Mg", 0.0504, 0.0586, 0.7128], ["O", 0.6543, 0.4454, 0.6643], ["O", 0.851, 0.1801, 0.8966], ["O", 0.5635, 0.9247, 0.4912], ["O", 0.8035, 0.1169, 0.7745], ["O", 0.8735, 0.4118, 0.8897], ["O", 0.2102, 0.2577, 0.8306], ["O", 0.169, 0.7977, 0.9112], ["O", 0.6551, 0.0577, 0.715], ["Si", 0.6788, 0.8931, 0.5175], ["Mg", 0.216, 0.3973, 0.6482], ["O", 0.3716, 0.1505, 0.5049], ["Si", 0.6256, 0.89, 0.9202], ["Si", 0.3509, 0.073, 0.5481], ["O", 0.75, 0.3287, 0.4707], ["O", 0.5254, 0.613, 0.6957], ["Mg", 0.1988, 0.4365, 0.5629], ["O", 0.977, 0.6884, 0.9002], ["Mg", 0.3838, 0.2685, 0.8393], ["Si", 0.931, 0.2919, 0.9115], ["O", 0.8189, 0.9446, 0.6058], ["O", 0.3313, 0.4753, 0.6938], ["O", 0.3142, 0.9449, 0.5288], ["Mg", 0.2778, 0.0139, 0.4762], ["O", 0.0749, 0.392, 0.6878], ["O", 0.3959, 0.7279, 0.5823], ["Si", 0.8123, 0.2651, 0.5866], ["O", 0.1258, 0.1343, 0.9704], ["O", 0.2762, 0.819, 0.7888], ["Si", 0.3246, 0.5484, 0.9192], ["O", 0.5718, 0.2938, 0.5211], ["O", 0.1909, 0.6024, 0.7938], ["O", 0.6575, 0.5119, 0.5169], ["O", 0.809, 0.3778, 0.7305], ["O", 0.0935, 0.6567, 0.975], ["Mg", 0.8273, 0.7473, 0.872], ["O", 0.4618, 0.2909, 0.7128], ["O", 0.5147, 0.8474, 0.9477], ["O", 0.079, 0.8177, 0.8267], ["O", 0.6286, 0.6175, 0.9732], ["O", 0.8713, 0.3399, 0.622], ["Mg", 0.4101, 0.3277, 0.4933], ["O", 0.6097, 0.5088, 0.7652], ["O", 0.9179, 0.3038, 0.9594], ["O", 0.3704, 0.898, 0.4431], ["O", 0.2645, 0.1321, 0.5789], ["O", 0.5154, 0.3991, 0.8287], ["O", 0.4421, 0.3103, 0.966], ["Si", 0.9357, 0.8598, 0.5015], ["Si", 0.3106, 0.5937, 0.4993], ["Si", 0.3794, 0.6144, 0.6949], ["O", 0.489, 0.0568, 0.5625], ["O", 0.8175, 0.9003, 0.8364], ["O", 0.9595, 0.6326, 0.7679], ["O", 0.903, 0.7872, 0.6777], ["Mg", 0.2088, 0.2078, 0.9215], ["Mg", 0.5614, 0.1195, 0.5112], ["O", 0.0008, 0.8537, 0.959], ["Si", 0.8481, 0.0172, 0.5653], ["O", 0.2396, 0.5586, 0.8793], ["O", 0.0459, 0.539, 0.4768], ["Si", 0.8788, 0.4803, 0.8474], ["O", 0.024, 0.5072, 0.8347], ["O", 0.3953, 0.8479, 0.8669], ["O", 0.728, 0.0217, 0.5364], ["O", 0.0047, 0.9146, 0.4647], ["O", 0.2795, 0.2362, 0.6648], ["O", 0.3524, 0.3316, 0.437], ["Si", 0.0571, 0.5493, 0.7874], ["O", 0.3057, 0.4574, 0.5152], ["O", 0.0585, 0.422, 0.766], ["O", 0.2459, 0.4697, 0.9499], ["O", 0.5991, 0.9519, 0.8164], ["O", 0.2812, 0.9742, 0.9503], ["Si", 0.3526, 0.3731, 0.7283], ["O", 0.946, 0.9471, 0.5398], ["O", 0.0725, 0.9055, 0.7512], ["O", 0.5031, 0.4722, 0.4646], ["O", 0.0237, 0.2137, 0.7377], ["Si", 0.7159, 0.8721, 0.8043], ["Mg", 0.6893, 0.1531, 0.9217], ["Mg", 0.6745, 0.8406, 0.6113], ["O", 0.8833, 0.0109, 0.7066], ["O", 0.1645, 0.1088, 0.4433], ["Mg", 0.1215, 0.9707, 0.9278], ["O", 0.2366, 0.3024, 0.7389], ["O", 0.4427, 0.1072, 0.8389], ["O", 0.0656, 0.0545, 0.6551], ["Mg", 0.1299, 0.6959, 0.8631], ["O", 0.5937, 0.9587, 0.6448], ["O", 0.7717, 0.8926, 0.7588], ["O", 0.1191, 0.3443, 0.6046]]}, "definitions": "The barrier for holes is the channel's valence edge less the insulator's, and that for electrons is the insulator's conduction edge less the channel's. By our own rule, the glass's valence edge passes over one filled level for every 20 anions, which in oxides usually puts it 0.2 to 0.7 eV under the highest, and with nitrogen can put it further. Its conduction edge passes over up to as many empty levels that are spread over fewer than ten atoms.", "run_times": ["r²SCAN and HSE06 on the channel's crystal in our DFT code (8 atoms): 46 s on 16 vCPUs (Intel Xeon).", "melt, quench and vibrations of the glass with PET-MAD, 6 runs (120 atoms): 3,242 to 4,259 s each on 4 vCPUs (AMD EPYC).", "r²SCAN relaxation of the glass in our DFT code, 6 runs (120 atoms): 161 to 710 s each on 16 vCPUs (Intel Xeon).", "levels of the glass in our DFT code, once with HSE06 and twice with dielectric-dependent PBE0, 6 runs (120 atoms): 285 to 844 s each on 16 vCPUs (AMD EPYC, Intel Xeon).", "melt and quench of the insulator on the channel with PET-MAD, 10 runs (255 atoms): 648 to 1,406 s each on 16 vCPUs (AMD EPYC, Intel Xeon).", "r²SCAN relaxation of the stack in our DFT code, 10 runs (255 atoms): 219 to 550 s each on 16 vCPUs (AMD EPYC, Intel Xeon)."]}